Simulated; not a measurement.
{"formula": "SrSn2Se4", "space_group": "Pnma", "property": "Bader charges", "method": {"name": "r²SCAN+rVV10, with Bader's analysis of the density", "program": "our DFT code", "known_error": "In our tests on over 100 crystals, our DFT code's and VASP's mean charges of an element differed by 0.01 e in the median, and by about 0.3 e at most, in perchlorates, where our DFT code's match a calculation with all the electrons."}, "notes": ["Sites are numbered by element in the order of the structure's list, and are given only where an element's atoms differ by 0.05 e or more.", "A Bader charge is not an oxidation state: in a salt it's usually smaller, and in an alloy it also counts how the atoms share the space.", "Our own script averages the atoms' charges, and gives any maximum of the density on a bond between two like atoms of a non-metal or metalloid to those atoms.", "The values leave out spin–orbit coupling."], "caution": "The crystal's structure or ground state is in some doubt; see the notes after the results.", "structure": {"cell": {"a": 14.968, "b": 8.788, "c": 6.957}, "sites": [["Sr", "4c", 0.229, 0.25, 0.4789], ["Sn", "4a", 0, 0, 0], ["Sn", "4c", 0.4119, 0.25, 0.9038], ["Se", "4c", 0.0673, 0.25, 0.7459], ["Se", "4c", 0.4131, 0.25, 0.265], ["Se", "8d", 0.1662, 0.5261, 0.2429]], "relaxed_in": "r²SCAN+rVV10", "starting_structure": "a calculated one from the Alexandria database"}, "values": {"mean_charges_e": {"Sr": 1.54, "Sn": 1.15, "Se": -0.96}, "charges_of_unlike_sites_e": {"Sn1": 1.0, "Sn2": 1.3, "Se1": -0.92, "Se2": -0.9, "Se3": -1.0}, "mean_basin_volumes_Å3": {"Sr": 20.2, "Sn": 23.1, "Se": 40.3}}, "ground_state": {"method": "r²SCAN+rVV10", "program": "our DFT code", "energy_above_hull_meV_per_atom": 66, "magnetic_order": "none"}, "notes_on_the_results": {"notes": ["The remaining notes are on the crystal's structure and ground state.", "Another structure of this formula, in space group Fdd2, lies 19 meV per atom below the crystal.", "At its size, the gap in r²SCAN+rVV10 is typically 20 to 40% too narrow, by our tests, and can be under half the real one."]}, "run_times": {"this_property": ["Our DFT code, r²SCAN+rVV10 single point with Bader charges (28 atoms, 48 k-points): 51 s on 16 vCPUs (AMD EPYC)."]}}